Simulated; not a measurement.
{"formula": "C9H13Cl2CoNS2", "space_group": "P-1", "property": "orbital make-up of the electronic states", "method": {"name": "r²SCAN+rVV10, with Löwdin's projections of the states", "program": "our DFT code", "known_error": "In our tests on 61 crystals, our DFT code and VASP agreed within 0.05 eV on a centre and 1 point on a share nine times in ten, but another choice of orbitals often changes a share by 10 to 60% of itself, and typically moves a centre by 0.1 eV, or by 0.3 for an early metal's d and 0.7 for a metal's p."}, "notes": ["Our DFT code projects the states on free atoms' orbitals, made orthogonal by Löwdin's method, and our own script averages over energy, so counts and shares are approximate.", "A shell's centre is the mean energy of the middle 80% of its filled states, over all its element's atoms, and its marks are the means around their 10% and 90% points. Its count includes its share of the bonds, so a formally empty shell has one too.", "Energies are from the valence-band top, and states are counted down to −12 eV. A shell may have gaps between its marks, so its centre is a mean and needn't be a level. Weight in a distant band can pull a mark far out, and the centre too.", "The shares of the highest filled and the lowest empty state are means over any states that are degenerate with them. Those within 0.3 eV can differ, since a flatter band nearby can outweigh that state.", "The rest of the states lies in shells that aren't named, such as most elements' outer s, or in no orbital, as between the atoms. Most metals' empty p shells aren't projected on, so their neighbours' counts and shares take in part of that weight.", "The remaining notes are on the crystal's structure and ground state.", "Without a U, the gap in r²SCAN+rVV10 of a compound with moments on an open d shell can be several times too narrow.", "r²SCAN+rVV10 can choose the wrong magnetic order, or give one to a crystal that really has none."], "caution": "Some of these results are doubtful; see the notes after them.", "structure": {"cell": {"a": 7.387, "b": 8.49, "c": 10.453, "alpha": 80.78, "beta": 83.24, "gamma": 69.13}, "sites": [["N", "2i", 0.04, 0.3161, 0.2376], ["H", "2i", 0.0781, 0.2619, 0.7683], ["H", "2i", 0.116, 0.5275, 0.525], ["H", "2i", 0.1729, 0.692, 0.0476], ["H", "2i", 0.1915, 0.0944, 0.0276], ["H", "2i", 0.2994, 0.3782, 0.6193], ["H", "2i", 0.3445, 0.3953, -0.0073], ["H", "2i", 0.4201, 0.0943, 0.0648], ["H", "2i", 0.4205, 0.5801, 0.8025], ["H", "2i", 0.4216, 0.0826, 0.3521], ["H", "2i", 0.403, 0.0799, 0.7302], ["H", "2i", 0.4134, 0.3549, 0.3096], ["H", "2i", 0.4234, 0.5614, 0.3086], ["H", "2i", 0.4626, 0.8685, 0.4151], ["Co", "2i", 0.0418, 0.8888, 0.6665], ["C", "2i", 0.0054, 0.3879, 0.7965], ["C", "2i", 0.0491, 0.5263, 0.7296], ["C", "2i", 0.137, 0.5856, 0.1017], ["C", "2i", 0.1776, 0.2895, 0.1396], ["C", "2i", 0.1923, 0.5061, 0.6131], ["C", "2i", 0.2307, 0.4222, 0.0702], ["C", "2i", 0.2707, 0.113, 0.1029], ["C", "2i", 0.4581, 0.9553, 0.326], ["C", "2i", 0.4916, 0.5699, 0.7053], ["S", "2i", 0.2714, 0.9454, 0.234], ["S", "2i", 0.3154, 0.6592, 0.5845], ["Cl", "2i", 0.0976, 0.1315, 0.5369], ["Cl", "2i", 0.185, 0.9097, 0.8503]], "relaxed_in": "r²SCAN+rVV10", "starting_structure": "a measured one from the Crystallography Open Database"}, "values": {"filled_shells": {"N 2p": {"electrons_per_atom": 3.6, "centre_eV": -5.64, "lower_mark_eV": -11.1, "upper_mark_eV": -2.5}, "H 1s": {"electrons_per_atom": 0.6, "centre_eV": -6.21, "lower_mark_eV": -9.8, "upper_mark_eV": -3.6}, "Co 3d": {"electrons_per_atom": 7.3, "centre_eV": -1.99, "lower_mark_eV": -4.2, "upper_mark_eV": -0.1}, "C 2p": {"electrons_per_atom": 2.8, "centre_eV": -5.84, "lower_mark_eV": -9.1, "upper_mark_eV": -2.6}, "S 3p": {"electrons_per_atom": 3.9, "centre_eV": -3.63, "lower_mark_eV": -6.9, "upper_mark_eV": -1.0}, "Cl 3p": {"electrons_per_atom": 5.7, "centre_eV": -2.33, "lower_mark_eV": -4.1, "upper_mark_eV": -1.0}}, "shares_within_0.3_eV_of_the_valence_band_top_percent": {"Co 3d": 63, "S 3p": 17, "Cl 3p": 13, "C 2p": 2, "H 1s": 1, "N 2p": 1, "the rest": 2}, "shares_within_0.3_eV_of_the_conduction_band_bottom_percent": {"Co 3d": 81, "C 2p": 9, "Cl 3p": 5, "S 3p": 1, "N 2p": 1, "the rest": 3}, "shares_of_the_highest_filled_state_percent": {"Co 3d": 64, "S 3p": 18, "Cl 3p": 13, "C 2p": 1, "H 1s": 1, "N 2p": 1, "the rest": 1}, "shares_of_the_lowest_empty_state_percent": {"Co 3d": 80, "C 2p": 9, "Cl 3p": 5, "N 2p": 1, "S 3p": 1, "the rest": 3}}, "ground_state": {"method": "r²SCAN+rVV10", "program": "our DFT code", "energy_above_hull_meV_per_atom": 144, "magnetic_order": "antiferromagnetic"}, "notes_on_the_results": {"notes": ["What a shell has below the lowest energy that is counted, as in the 2s bands of N, O and F, is left out, so its count can be short. That limit may run through a band here, so the marks and centres of N 2p may depend on it."]}, "run_times": {"this_property": ["Our DFT code, r²SCAN+rVV10 single point with density of states (56 atoms, 48 k-points, 336-point k-mesh for the density of states, spin-polarised): 26 min on 16 vCPUs (Intel Xeon)."]}}